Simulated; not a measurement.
{"formula": "Nb10Si7", "space_group": "P-31m", "property": "surface energy and work function", "of": {"face": "(1 0 -1 1)", "termination": "Nb, with Si at 0.47 Å beneath it as cut"}, "method": {"name": "r²SCAN on a slab", "program": "dft", "known_error": "In our r²SCAN tests, work functions were 0.2 eV too low on average and up to 0.7 (37 faces of 16 crystals), and five elements' mean surface energies within 21% of measurement; compounds' are untested."}, "notes": ["The surface stress is rough: in our test on one face of a metal, it went from 0.8 to 1.9 N/m with the mesh and the thickness.", "The cut breaks 27.5 Nb–Nb (2.66 to 3.48 Å) and 27.5 Nb–Si (2.46 to 2.91 Å) bonds per nm², for the two new faces together.", "The slab is bare and stoichiometric. A learned potential (PET-OMat) chose its cut and starting positions, from which r²SCAN relaxed it. A reconstruction may have been missed, and no other thickness was tried."], "values": {"surface_energy_J_per_m2": 2.21, "work_function_eV": 3.85, "tensile_surface_stress_averaged_over_directions_N_per_m": 2.6, "outer_atoms_move_out_from_slab_middle_A": {"Nb": -0.33}}, "structure": {"cell": {"a": 7.682, "c": 5.315}, "sites": [["Nb", "2c", "1/3", "2/3", 0], ["Nb", "2d", "1/3", "2/3", 0.5], ["Nb", "6k", 0.2616, 0, 0.2664], ["Si", "1a", 0, 0, 0], ["Si", "6k", 0.3929, 0, 0.7518]], "relaxed_in": "r²SCAN", "starting_structure": "a guess, made by putting other elements into another crystal's structure, and relaxing or resizing it with learned potentials", "slab": {"atoms": 51, "thickness_A": 12.5, "surface_cell": {"a": 7.68, "b": 9.34, "gamma": 65.7}}}, "ground_state": {"method": "r²SCAN", "program": "dft", "energy_above_hull_meV_per_atom": 47, "magnetic_order": "none"}, "run_times": {"this_property": ["The learned potential PET-OMat, first guess at the structure, which DFT may not use (17 atoms): 7 s on 4 vCPUs (Intel Xeon).", "The learned potential PET-OMat, screening and relaxations of candidate slabs, 3 runs (at most 112 atoms): from 80 s (1 face) to 3.0 min (13 faces) on 16 vCPUs, summing to 6.0 min.", "r²SCAN relaxation in a fixed cell, 5 runs (cell with vacuum): from 23 s (34 atoms, 25 k-points, 6 steps) to 55 s (68 atoms, 15 k-points, 7 steps) on 16 vCPUs, summing to 3.3 min.", "r²SCAN single point, 9 runs: from 15 s (34 atoms, 64 k-points, cell with vacuum) to 71 s (34 atoms, 520 k-points) on 16 vCPUs, summing to 6.2 min.", "Together these used 4.1 vCPU-hours.", "These runs were for 5 cuts of its faces together."]}}